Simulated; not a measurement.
{"subject": "InGaZnO₄ with Pb on 6.25% of the In sites (7.7×10²⁰ cm⁻³)", "series": ["Dopants on 6.25% of the In sites of InGaZnO₄ (7.7×10²⁰ cm⁻³)", "Pb on In in InGaZnO₄"], "host": {"name": "InGaZnO₄", "space_group": "R3m", "conventional_vectors_ang": {"a": [-1.655, 2.867, 0.0], "b": [3.311, 0.0, 0.0], "c": [0.0, 0.0, -25.765]}, "about": "Its lattice was relaxed beforehand in our DFT code, with r²SCAN. It's a crystal with its Ga and Zn in separate layers. Real IGZO has those mixed, and in transistors is mostly amorphous.", "conduction_edge_at": "Γ", "valence_edge_at": "0.33 of the way from Γ to Z"}, "cell": {"about": "One neutral dopant in a periodic cell with the undoped lattice, so the dopants form an ordered array, all of them substitutional, with no pairs, clusters or compensating defects. It doesn't show whether so much can be dissolved, or how much of it would be active in a real sample. In particular, one neutral dopant can't form a negative DX centre by taking another's electron.", "formula": "Zn16In15Ga16O64Pb", "nearest_dopants_apart_ang": 11.5, "vectors_ang": [[-6.621, 3.823, 8.588], [6.621, 3.823, 8.588], [0.0, 7.646, -8.588]]}, "structure": {"method": "r²SCAN in VASP 6.6.1 (our patched build), on a k-mesh of 3×3×3, through Γ, with our own optimiser. PBEsol first relaxed 6 starts with no symmetry in a cell of 63 atoms: the dopant on its site, with its neighbours moved out or in, with a bond broken in either of two ways, and shaken. r²SCAN then relaxed the lowest few there, each with the symmetry that it nearly had, and the best once more with no symmetry and a bond stretched. The lowest, and up to three others that might be lower at this concentration, were then relaxed in this cell. A form with less symmetry is taken only if it's lower by about 0.03 eV. In r²SCAN, a dopant whose valence differs from the replaced atom's began with a moment, and unless one is given lost it, or was lower without it. A hybrid's own relaxation, which wasn't run, might trap a carrier that this leaves free.", "site": "In site, beside 6 O", "point_group": "3m", "keeps_the_site's_symmetry": true, "dopant's_move_ang": 0.08, "bonds_ang": ["O 2.307", "O 2.307", "O 2.307", "O 2.318", "O 2.318", "O 2.318"], "moment_bohr_magnetons": 0.93, "the_replaced_atom's_bonds_ang": ["O 2.185", "O 2.185", "O 2.185", "O 2.191", "O 2.191", "O 2.191"], "atoms_near_the_dopant_ang": ["Pb 0.000 0.000 0.000", "O 1.787 1.032 1.032", "O 0.000 -2.063 1.032", "O -1.787 1.032 1.032", "O 1.737 -1.003 -1.160", "O 0.000 2.006 -1.160", "O -1.737 -1.003 -1.160", "O 0.000 0.000 -3.064", "In 1.674 2.898 -0.080", "In -1.673 -2.899 -0.080", "In -1.674 2.898 -0.080", "In -3.347 0.001 -0.080", "In 1.672 -2.899 -0.080", "In 3.347 0.001 -0.080", "O 0.000 0.000 3.490", "Zn 1.674 0.967 2.993", "Zn 0.000 -1.933 2.993", "Zn -1.674 0.967 2.993", "Ga 1.660 -0.959 -3.111", "Ga 0.000 1.917 -3.111", "Ga -1.660 -0.959 -3.111", "O 3.318 -1.915 0.981", "O 0.000 3.831 0.981", "O -3.318 -1.915 0.981", "O 3.314 1.914 -1.159", "O 0.000 -3.827 -1.159", "O -3.314 1.913 -1.158"]}, "lattice_strain": {"method": "r²SCAN in VASP 6.6.1 (our patched build): the doped cell's stress, less the undoped cell's and corrected for the plane waves' cutoff and the forces left on its atoms, over the host's stiffness. This is the strain that would free the cell, to first order, averaged over the dopant's orientations. It includes the free carriers' own effect. The bands below are at the undoped lattice, and the gap's further change is the undoped host's under this strain, in r²SCAN.", "known_error": "Against measured lattices, for 17 dopants in Si, Ge, diamond, GaAs, GaSb and two oxides, the median error in the strain over the dopants' density was 0.25 Å³, or 9%, with every sign right, which passed our check. In those oxides, Nb's in SrTiO₃ was 1% too large, and Sn's in In₂O₃ 37% too small. It has no layered host.", "mean_linear_strain_percent": 0.186, "by_axis_percent": {"across c": 0.242, "along c": 0.076}, "linear_strain_over_the_dopants'_density_ang3": 2.43, "gap's_further_change_eV": -0.019}, "bands": {"method": "Each method is a self-consistent run in VASP 6.6.1 (our patched build) on the structure above, with a Gaussian smearing of 0.08 eV and no spin–orbit coupling. Our own script unfolds its orbitals by projecting them on the host's Bloch states. A doped cell's band edge is where most of the weight of the host's edge state has gone, so the dopant's own states may lie in the gap beyond it. Where the dopant splits degenerate states, an edge or valley is the mean of those that fold onto one k-point of the cell. Changes are from the same cell with no dopant, and an edge's own shift is against the mean potential at the cores of the host's atoms beyond the dopant's neighbours. A share on an atom is that of the weight within all the atoms' spheres. Carriers count as free where over half of their orbital (or 35%, if that gives a whole number of them) lies on the host's few states nearest the edge, or nearly all on its nearest dozen, and the edge itself holds some. Two filled orbitals that share one such state evenly count as one. The plane waves reach 430 eV, with the PAW files Ga_d_GW, In_d_GW, O_GW, Pb_d_GW and Zn_GW. Levels are from the doped cell's valence edge, and their ranges are over the k-points that were run. The dopant's own are the states with over a quarter of their weight on it, within the energies that were looked at. For these levels, an edge that isn't well defined is taken as the undoped cell's, aligned by the potential at the cores, or, in a cell with no free carriers or partly filled band, as its lowest empty level, if that is higher.", "known_error": "Which of a dopant's carriers are bound, and its own levels, weren't checked against measurements, and one dopant in a cell can't be a mixture of charge states. Mo on 6.25% of In₂O₃'s In sites has no free electrons here in HSE06, though measured Mo-doped films have 2 to 5×10²⁰ cm⁻³. In our tests on F in ZnO and Al in Si, a cutoff of 620 eV with finer grids moved the meta-GGAs' change of gap, Fermi level and mass by at most 1%. For Al in 54 atoms of Si, a finer k-mesh moved HSE06's by 3%, 1% and under 1%. The array's shape matters. For 147 dopants in two shapes of cell, scaled to one concentration, r²SCAN's change of gap differed by a median of 0.012 eV (28% of it), and for one in ten by over 0.04 eV, or more than its own size. ", "r²SCAN, a meta-GGA": {"k_mesh": "3×3×3, through Γ", "spin": "It was started with a moment, and the array's moments are all parallel. An edge's level is the two spins' mean.", "outcome": "The dopant mixes so strongly with the host's conduction band that its electrons are neither clearly free nor clearly bound, so they are given no number, Fermi level or mass.", "moment_bohr_magnetons": {"cell": 0.93, "in_the_dopant's_sphere": 0.26, "in_its_neighbours'": 0.54}, "undoped_gap_eV": 1.746, "conduction_edge": {"note": "It isn't well defined, since the dopant spreads its weight over levels that lie well apart.", "split_in_the_majority_spin_between": [{"shift_eV": -0.592, "weight_percent": 54}, {"shift_eV": 0.529, "weight_percent": 45}]}, "valence_edge": {"shift_eV": 0.004, "weight_kept_percent": 99, "on_the_dopant_percent": 0.0, "minority_spin_over_majority_eV": 0.004}, "gap_between_the_cell's_filled_and_empty_bands_at_the_k_points_run_eV": -0.08, "impurity_bands_in_the_gap": [{"spin": "majority", "mean_eV": 1.44, "range_eV": [1.15, 1.5], "filled_percent": 96, "on_the_dopant_percent": 33, "on_its_neighbours_percent": 49, "can_hold_electrons": 1}], "dopant's_own_levels": [{"shell": "s", "lies": "in the gap", "spin": "majority", "mean_eV": 1.45, "range_eV": [1.39, 1.5], "filled_percent": 96, "on_the_dopant_percent": 33}, {"shell": "s", "lies": "in the conduction band", "spin": "minority", "mean_eV": 1.89, "range_eV": [1.78, 1.97], "filled_percent": 0, "on_the_dopant_percent": 30}], "energies_looked_at_eV": [-1.1, 5.2], "notes": ["The cell's own gap is negative, as its filled and empty bands overlap."]}, "TASK, a meta-GGA made for band gaps": {"k_mesh": "3×3×3, through Γ", "spin": "It was started with a moment, and the array's moments are all parallel. An edge's level is the two spins' mean.", "outcome": "It gives no free carriers.", "moment_bohr_magnetons": {"cell": 1.0, "in_the_dopant's_sphere": 0.33, "in_its_neighbours'": 0.64}, "undoped_gap_eV": 2.672, "conduction_edge": {"note": "It isn't well defined, since the dopant spreads its weight over levels that lie well apart.", "split_in_the_minority_spin_between": [{"shift_eV": -0.711, "weight_percent": 45}, {"shift_eV": 0.448, "weight_percent": 54}]}, "valence_edge": {"shift_eV": 0.004, "weight_kept_percent": 99, "on_the_dopant_percent": 0.0, "minority_spin_over_majority_eV": 0.004}, "gap_between_the_cell's_filled_and_empty_bands_at_the_k_points_run_eV": 0.393, "conduction_band_at_the_level_that_one_electron_for_each_dopant_would_reach": {"slope_over_the_undoped_band's": 1.0, "with_only_the_seven_nearest_put_down_to_the_array": 0.98, "with_the_array's_own_slowing": 0.87, "weight_kept_percent": 84, "on_the_dopant_percent": 2.8, "mostly_in_its_shell": "s", "on_the_replaced_atom_when_undoped_percent": 1.7}, "impurity_bands_in_the_gap": [{"spin": "majority", "mean_eV": 1.54, "range_eV": [1.41, 1.56], "filled_percent": 100, "on_the_dopant_percent": 36, "on_its_neighbours_percent": 53, "can_hold_electrons": 1}, {"spin": "minority", "mean_eV": 2.17, "range_eV": [1.96, 2.21], "filled_percent": 0, "on_the_dopant_percent": 36, "on_its_neighbours_percent": 49, "can_hold_electrons": 1}], "dopant's_own_levels": [{"shell": "s", "lies": "in the gap", "spin": "majority", "mean_eV": 1.54, "range_eV": [1.41, 1.56], "filled_percent": 100, "on_the_dopant_percent": 36}, {"shell": "s", "lies": "in the gap", "spin": "minority", "mean_eV": 2.17, "range_eV": [1.96, 2.21], "filled_percent": 0, "on_the_dopant_percent": 36}], "energies_looked_at_eV": [-1.1, 6.2]}, "LAK, a meta-GGA made for gaps and bonding": {"k_mesh": "3×3×3, through Γ", "spin": "It was started with a moment, and the array's moments are all parallel. An edge's level is the two spins' mean.", "outcome": "The dopant mixes so strongly with the host's conduction band that its electrons are neither clearly free nor clearly bound, so they are given no number, Fermi level or mass.", "moment_bohr_magnetons": {"cell": 0.99, "in_the_dopant's_sphere": 0.32, "in_its_neighbours'": 0.6}, "undoped_gap_eV": 1.978, "conduction_edge": {"note": "It isn't well defined, since the dopant spreads its weight over levels that lie well apart.", "split_in_the_majority_spin_between": [{"shift_eV": -0.789, "weight_percent": 43}, {"shift_eV": 0.44, "weight_percent": 57}]}, "valence_edge": {"shift_eV": 0.004, "weight_kept_percent": 100, "on_the_dopant_percent": 0.0, "minority_spin_over_majority_eV": 0.004}, "gap_between_the_cell's_filled_and_empty_bands_at_the_k_points_run_eV": 0.19, "impurity_bands_in_the_gap": [{"spin": "majority", "mean_eV": 1.4, "range_eV": [1.18, 1.45], "filled_percent": 100, "on_the_dopant_percent": 34, "on_its_neighbours_percent": 51, "can_hold_electrons": 1}], "dopant's_own_levels": [{"shell": "s", "lies": "in the gap", "spin": "majority", "mean_eV": 1.4, "range_eV": [1.18, 1.45], "filled_percent": 100, "on_the_dopant_percent": 34}, {"shell": "s", "lies": "in the conduction band", "spin": "minority", "mean_eV": 2.09, "range_eV": [1.98, 2.17], "filled_percent": 0, "on_the_dopant_percent": 32}], "energies_looked_at_eV": [-1.1, 5.5]}, "no_result": {"HSE06": "It wasn't run in this cell."}}, "run_times": ["PBEsol relaxation of a doped cell in VASP, 6 runs (63 atoms): 227 to 464 s each on 8 vCPUs (AMD EPYC, Intel Xeon).", "r²SCAN relaxation of a doped cell in VASP, 4 runs (63 to 112 atoms): 3,409 to 10,661 s each on 32 vCPUs (AMD EPYC, Intel Xeon).", "r²SCAN bands of the doped cell in VASP (112 atoms): 2,436 s on 32 vCPUs (Intel Xeon).", "r²SCAN bands of the undoped cell in VASP (112 atoms): 1,329 s on 32 vCPUs (Intel Xeon).", "TASK bands of the doped cell in VASP (112 atoms): 5,524 s on 32 vCPUs (AMD EPYC).", "TASK bands of the undoped cell in VASP (112 atoms): 3,031 s on 32 vCPUs (AMD EPYC).", "LAK bands of the doped cell in VASP (112 atoms): 2,996 s on 32 vCPUs (AMD EPYC).", "LAK bands of the undoped cell in VASP (112 atoms): 1,080 s on 32 vCPUs (Intel Xeon).", "r²SCAN stress of the doped cell in VASP (112 atoms): 5,144 s on 32 vCPUs (AMD EPYC).", "r²SCAN stress of the undoped cell in VASP (112 atoms): 1,818 s on 32 vCPUs (AMD EPYC)."]}